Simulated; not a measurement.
{"material": "amorphous SiO₂/largely crystalline HfO₂ with an oxide layer of 50% Gd and 50% Y", "family": "dipole layers between amorphous silica and largely crystalline hafnia", "design": {"dopant": "Y", "codopant": "Gd", "share": 50}, "added_cations_1e14_per_cm2": {"Gd": 3.63, "Y": 3.63}, "method": "Learned potentials made this structure. NEP89 quenched the two films, and PET-MAD relaxed them, and then, with every mass set to 25 u, melted the middle of the stack at 5000 K, held it at 3200 K for 4.5 ps, cooled it to 1400 K in 9 ps and then to 100 K, and relaxed it. r²SCAN in VASP at 420 eV (PAW, Γ point, dipole correction) then relaxed it for up to 12 steps, towards 0.12 eV/Å. Atoms tagged 0 stayed where the potentials put them, and those tagged 2 moved as one body. A threshold shift is the vacuum step of a blank, which is the same stack with a layer of HfO₂, less this stack's. The learned potential is poor for open 4f shells, so it melted Y in place of Gd, and only the DFT relaxation tells the two apart. There Gd is trivalent, with its 4f electrons held in the core, so their levels are left out of the gap. Our DFT code has no PAW file of Eu, Gd or Yb with 4f in the core, so VASP calculated these cells. The undoped ones are our DFT code's.", "check_against_measurements": "This method missed its check: for six elements, differences between mean shifts were 0.32 V off, where 0.25 was allowed and predicting no change gives 0.44. That supports a large change's direction, and not its size. The other quantities are unchecked. Measured with Gd alone, in other stacks: about −0.35 V from a cap of unknown dose, though +0.11 V without the gate's silicon overlayer (Caraveo-Frescas et al., Applied Physics Letters, 2012). Measured with Y alone, in other stacks: −0.14 V for 0.1 nm of its oxide, and −0.22 V for 0.7 nm (Zheng et al., IEEE Transactions on Electron Devices, 2022).", "limits": "There is no silicon channel, gate metal or fixed charge, and the layer was put at the interface by hand. The potentials have no explicit long-range electrostatics. PET-MAD's energies favour large dipoles more than r²SCAN's do, so it probably exaggerates differences between layers. The slab's free faces can set its gap. The melt's height is fixed by an assumed volume for each oxide, which the added thickness mostly repeats.", "note": "This is one small glass. Its step scatters from glass to glass by 0.6 to 1.2 V, depending on the layer, so only the mean of many is a prediction. A state's shares are of its weight inside VASP's PAW spheres, and another division would give other shares.", "zero_of_the_shifts": "The blank only adds HfO₂ to HfO₂, which should shift nothing, yet its vacuum step lies 0.26 ± 0.05 V from that of the stack with no layer, for an unknown cause. So the zero of these shifts is unsure by about that much, and those from the blank were mostly more negative than the measured ones.", "threshold_shift_of_all_cells_V": {"mean": -0.5, "standard_error": 0.072, "cells": 128, "mean_from_the_stack_with_no_layer": -0.236}, "r2SCAN": {"vacuum_step_hafnia_less_silica_eV": -0.688, "slab_gap_eV": 4.249, "highest_filled_state_shares": {"Si": 0.0, "O": 0.91, "Hf": 0.03, "Y": 0.04, "Gd": 0.02}, "lowest_empty_state_shares": {"Si": 0.0, "O": 0.14, "Hf": 0.86, "Y": 0.0, "Gd": 0.0}, "threshold_shift_V": -0.785, "largest_force_left_eV_per_angstrom": 0.107, "dopants": {"Gd": {"effective_coordination_number": 5.79, "oxygen_bond_angstrom": 2.298, "share_of_its_oxygens_on_Si": 0.26, "share_of_its_oxygens_on_Hf": 0.78}, "Y": {"effective_coordination_number": 5.64, "oxygen_bond_angstrom": 2.29, "share_of_its_oxygens_on_Si": 0.29, "share_of_its_oxygens_on_Hf": 0.81}}, "Si_O_Si_bridges": 44, "oxygens_on_one_Si": 8, "O_O_bonds": 0}, "structure_from_the_learned_potentials": {"cell_angstrom": [10.5, 10.5, 28.0], "elements": "Si Si O O O O O Si O O Si O O O Si O O O Si O O Si Si O O O O Si O O O O Si O Si O Si O Si O O O O O Si O Si Si Si O O Si Si O O O O O O Si O O O O O Si O Si Si O Si O O O O Hf O Hf Hf Hf O O O O O O Hf Hf Hf O O O Hf Hf Hf O O O O O Hf O O O O Hf Hf O O Hf O Hf O O O Hf Hf O O O Hf Hf O O Hf O Hf Hf O Hf O Hf O O O O O O O O O O O O Y Gd O O O O O O Gd O O O Y Y O Gd O Y O Gd", "tags": "00011101010000001100100100011011000111101101111110000000010110110001011022212212211211211212211211212222111122221212121212111122212211111111222211111111111111111111", "positions_angstrom": [[7.484, 8.54, 6.034], [7.099, 0.85, 6.023], [1.597, 6.34, 5.692], [4.536, 10.197, 14.031], [5.769, 4.123, 12.009], [8.458, 0.217, 11.357], [4.735, 9.194, 8.701], [2.214, 10.426, 10.733], [6.748, 2.186, 5.156], [10.023, 2.766, 11.372], [2.865, 2.581, 6.159], [6.34, 3.605, 7.267], [8.898, 7.745, 6.081], [1.711, 3.65, 5.722], [1.023, 4.974, 6.333], [5.766, 0.5, 6.922], [0.71, 6.531, 15.139], [10.294, 6.012, 12.556], [5.43, 6.338, 5.798], [4.28, 2.982, 5.519], [6.522, 2.234, 10.362], [6.027, 9.98, 8.173], [9.657, 0.68, 7.853], [1.104, 6.387, 10.365], [5.428, 6.012, 7.413], [2.886, 7.628, 7.649], [1.308, 4.886, 7.935], [6.745, 3.455, 13.15], [9.994, 8.41, 11.202], [9.919, 5.189, 6.142], [6.796, 0.05, 9.448], [3.056, 5.514, 12.992], [6.574, 5.019, 8.05], [10.076, 2.051, 8.647], [5.82, 3.424, 5.726], [1.566, 3.254, 9.961], [6.875, 0.732, 10.955], [7.006, 1.85, 12.777], [3.165, 7.138, 13.202], [6.456, 7.503, 5.368], [2.975, 1.107, 9.955], [9.892, 4.599, 9.523], [7.07, 8.876, 7.582], [1.734, 7.764, 12.607], [5.709, 3.612, 10.478], [6.425, 4.778, 9.614], [0.481, 7.189, 11.707], [4.485, 9.672, 12.503], [9.726, 9.93, 10.638], [3.097, 2.569, 7.759], [2.08, 8.963, 5.563], [1.762, 10.338, 6.393], [2.645, 7.499, 6.044], [8.332, 1.097, 7.043], [2.472, 10.2, 7.837], [7.482, 9.965, 5.222], [10.321, 6.966, 8.092], [2.465, 8.976, 10.03], [4.007, 6.961, 5.355], [0.438, 5.756, 9.016], [2.989, 10.336, 12.158], [2.395, 1.121, 5.638], [9.563, 10.031, 9.019], [4.168, 3.46, 9.992], [0.201, 0.15, 6.722], [9.241, 6.435, 6.971], [7.943, 5.784, 7.662], [10.391, 3.068, 9.849], [3.154, 8.936, 8.571], [0.647, 0.203, 10.985], [2.955, 2.608, 9.362], [5.884, 4.93, 5.07], [5.249, 4.64, 20.913], [5.251, 8.141, 20.907], [7.776, 1.147, 21.108], [10.286, 7.948, 18.847], [7.774, 8.145, 21.105], [3.992, 1.14, 22.491], [5.033, 1.034, 18.785], [9.242, 4.643, 22.503], [2.522, 8.137, 21.098], [3.351, 4.618, 15.994], [3.874, 6.051, 18.586], [0.002, 1.153, 20.909], [6.392, 4.63, 17.194], [1.128, 6.439, 19.249], [3.994, 4.638, 22.496], [4.625, 8.941, 15.76], [2.336, 9.854, 17.579], [5.282, 2.892, 22.871], [6.608, 9.728, 15.521], [10.498, 4.641, 20.92], [9.242, 8.144, 22.492], [3.718, 3.871, 14.214], [10.407, 4.688, 18.77], [2.843, 2.886, 22.925], [9.302, 3.026, 18.859], [1.308, 2.935, 19.258], [0.034, 9.895, 22.854], [0.936, 8.273, 17.247], [1.411, 9.891, 21.386], [0.0, 8.139, 20.909], [2.526, 1.144, 21.1], [2.844, 9.888, 22.912], [6.336, 6.402, 19.286], [10.49, 1.341, 18.815], [5.262, 4.578, 18.784], [4.255, 0.129, 16.846], [8.093, 6.399, 22.924], [9.246, 1.144, 22.494], [5.253, 1.151, 20.912], [1.406, 2.891, 21.399], [3.727, 9.922, 19.16], [5.282, 9.892, 22.858], [6.374, 2.847, 19.329], [6.658, 6.393, 21.396], [2.458, 3.022, 17.149], [7.774, 4.644, 21.117], [4.0, 2.846, 18.364], [2.844, 6.393, 22.922], [4.82, 7.837, 18.865], [6.661, 9.895, 21.395], [1.401, 1.231, 17.267], [8.856, 8.497, 17.411], [7.412, 9.914, 17.385], [5.99, 8.074, 17.205], [3.991, 8.138, 22.486], [1.406, 6.388, 21.399], [8.095, 9.894, 22.923], [9.624, 5.332, 14.657], [0.033, 6.395, 22.87], [6.658, 2.894, 21.401], [7.967, 1.939, 15.288], [10.481, 0.135, 14.163], [6.441, 9.91, 19.191], [2.277, 9.597, 15.513], [9.131, 6.274, 18.767], [5.653, 3.42, 14.384], [8.966, 0.659, 17.747], [3.643, 7.359, 14.742], [8.094, 2.893, 22.93], [5.282, 6.392, 22.863], [0.034, 2.89, 22.873], [2.523, 4.64, 21.114], [9.239, 1.89, 13.565], [7.854, 2.914, 17.256], [9.084, 4.709, 16.511], [3.505, 8.157, 17.309], [8.104, 4.197, 13.507], [0.863, 9.91, 19.214], [5.69, 10.328, 11.679], [3.254, 2.207, 15.401], [7.682, 6.447, 17.09], [6.367, 1.268, 17.28], [1.167, 4.536, 17.246], [2.678, 2.75, 12.933], [10.309, 8.544, 15.334], [2.292, 6.405, 16.706], [0.194, 3.559, 14.066], [1.158, 4.147, 12.248], [4.303, 8.06, 12.378], [5.903, 1.259, 15.11], [8.607, 7.033, 15.081], [2.084, 0.751, 14.177]]}, "structure_after_r2SCAN": {"cell_angstrom": [10.5, 10.5, 28.0], "elements": "Si Si O O O O O Si O O Si O O O Si O O O Si O O Si Si O O O O Si O O O O Si O Si O Si O Si O O O O O Si O Si Si Si O O Si Si O O O O O O Si O O O O O Si O Si Si O Si O O O O Hf O Hf Hf Hf O O O O O O Hf Hf Hf O O O Hf Hf Hf O O O O O Hf O O O O Hf Hf O O Hf O Hf O O O Hf Hf O O O Hf Hf O O Hf O Hf Hf O Hf O Hf O O O O O O O O O O O O Y Gd O O O O O O Gd O O O Y Y O Gd O Y O Gd", "tags": "00011101010000001100100100011011000111101101111110000000010110110001011022212212211211211212211211212222111122221212121212111122212211111111222211111111111111111111", "positions_angstrom": [[7.484, 8.54, 6.034], [7.099, 0.85, 6.023], [1.597, 6.34, 5.692], [4.51, 10.239, 14.077], [5.781, 4.167, 12.001], [8.446, 0.221, 11.35], [4.735, 9.194, 8.701], [2.218, 10.43, 10.746], [6.748, 2.186, 5.156], [10.015, 2.76, 11.384], [2.865, 2.581, 6.159], [6.34, 3.605, 7.267], [8.898, 7.745, 6.081], [1.711, 3.65, 5.722], [1.023, 4.974, 6.333], [5.766, 0.5, 6.922], [0.718, 6.57, 15.163], [10.287, 6.056, 12.579], [5.43, 6.338, 5.798], [4.28, 2.982, 5.519], [6.5, 2.251, 10.343], [6.027, 9.98, 8.173], [9.657, 0.68, 7.853], [1.096, 6.395, 10.377], [5.428, 6.012, 7.413], [2.886, 7.628, 7.649], [1.308, 4.886, 7.935], [6.742, 3.491, 13.149], [9.989, 8.425, 11.199], [9.919, 5.189, 6.142], [6.772, 0.061, 9.458], [3.088, 5.569, 13.061], [6.574, 5.019, 8.05], [10.076, 2.051, 8.647], [5.82, 3.424, 5.726], [1.563, 3.242, 9.953], [6.864, 0.764, 10.972], [7.018, 1.893, 12.747], [3.161, 7.192, 13.257], [6.456, 7.503, 5.368], [2.982, 1.107, 9.958], [9.898, 4.596, 9.528], [7.07, 8.876, 7.582], [1.736, 7.795, 12.617], [5.7, 3.633, 10.481], [6.42, 4.789, 9.608], [0.479, 7.22, 11.719], [4.481, 9.718, 12.545], [9.718, 9.946, 10.642], [3.097, 2.569, 7.759], [2.08, 8.963, 5.563], [1.762, 10.338, 6.393], [2.645, 7.499, 6.044], [8.332, 1.097, 7.043], [2.472, 10.2, 7.837], [7.482, 9.965, 5.222], [10.321, 6.966, 8.092], [2.468, 8.983, 10.034], [4.007, 6.961, 5.355], [0.438, 5.757, 9.026], [2.984, 10.369, 12.177], [2.395, 1.121, 5.638], [9.56, 10.036, 9.018], [4.161, 3.479, 9.99], [0.201, 0.15, 6.722], [9.241, 6.435, 6.971], [7.943, 5.784, 7.662], [10.388, 3.059, 9.862], [3.154, 8.936, 8.571], [0.648, 0.209, 10.987], [2.959, 2.609, 9.366], [5.884, 4.93, 5.07], [5.238, 4.716, 20.956], [5.241, 8.217, 20.949], [7.766, 1.223, 21.15], [10.283, 8.015, 18.891], [7.763, 8.221, 21.147], [3.982, 1.216, 22.533], [5.017, 1.098, 18.842], [9.232, 4.719, 22.545], [2.512, 8.213, 21.14], [3.352, 4.679, 16.059], [3.877, 6.11, 18.633], [-0.009, 1.229, 20.952], [6.352, 4.7, 17.237], [1.126, 6.52, 19.307], [3.983, 4.714, 22.538], [4.596, 9.008, 15.838], [2.315, 9.915, 17.639], [5.272, 2.968, 22.913], [6.57, 9.788, 15.595], [10.488, 4.717, 20.962], [9.232, 8.22, 22.534], [3.718, 3.924, 14.285], [10.439, 4.762, 18.849], [2.832, 2.962, 22.968], [9.338, 3.11, 18.891], [1.321, 3.004, 19.314], [0.024, 9.971, 22.896], [0.92, 8.333, 17.296], [1.4, 9.967, 21.429], [-0.01, 8.215, 20.951], [2.516, 1.22, 21.142], [2.833, 9.964, 22.954], [6.324, 6.469, 19.335], [10.489, 1.415, 18.866], [5.254, 4.641, 18.841], [4.233, 0.19, 16.892], [8.082, 6.475, 22.966], [9.235, 1.22, 22.536], [5.243, 1.227, 20.954], [1.396, 2.967, 21.442], [3.703, 10.018, 19.204], [5.271, 9.968, 22.9], [6.372, 2.929, 19.376], [6.648, 6.469, 21.438], [2.458, 3.095, 17.21], [7.763, 4.72, 21.159], [4.004, 2.909, 18.406], [2.833, 6.469, 22.964], [4.816, 7.891, 18.92], [6.65, 9.971, 21.437], [1.405, 1.301, 17.329], [8.839, 8.583, 17.48], [7.396, 9.992, 17.447], [5.967, 8.166, 17.277], [3.981, 8.214, 22.528], [1.396, 6.464, 21.441], [8.085, 9.97, 22.965], [9.628, 5.398, 14.661], [0.022, 6.471, 22.912], [6.648, 2.97, 21.444], [7.931, 1.949, 15.306], [10.45, 0.161, 14.202], [6.43, 9.991, 19.249], [2.268, 9.656, 15.585], [9.161, 6.326, 18.766], [5.64, 3.448, 14.378], [8.95, 0.735, 17.834], [3.618, 7.445, 14.8], [8.084, 2.969, 22.972], [5.272, 6.468, 22.905], [0.024, 2.966, 22.915], [2.512, 4.716, 21.156], [9.221, 1.92, 13.605], [7.846, 2.985, 17.292], [9.053, 4.77, 16.468], [3.489, 8.225, 17.384], [8.086, 4.247, 13.529], [0.854, 9.977, 19.262], [5.678, 10.366, 11.708], [3.255, 2.279, 15.462], [7.676, 6.52, 17.096], [6.342, 1.313, 17.332], [1.157, 4.593, 17.3], [2.719, 2.817, 12.975], [10.307, 8.598, 15.359], [2.283, 6.467, 16.757], [0.186, 3.592, 14.09], [1.172, 4.179, 12.255], [4.3, 8.104, 12.429], [5.854, 1.304, 15.175], [8.632, 7.103, 15.069], [2.066, 0.805, 14.221]]}, "run_times": ["melt and quench of 2 cells with the learned potential PET-MAD, 64 runs (164 atoms): 1,919 to 4,267 s each on 4 vCPUs (AMD EPYC, Intel Xeon).", "r²SCAN relaxation in VASP, 128 runs (164 atoms): 941 to 3,904 s each on 16 vCPUs (AMD EPYC, Intel Xeon).", "HSE06 single point in VASP, 4 runs (164 atoms): 1,253 to 2,311 s each on 16 vCPUs (AMD EPYC, Intel Xeon)."]}